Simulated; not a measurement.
{"formula": "V5TcSi2", "space_group": "P-4m2", "property": "optical response and colour of a metal", "method": {"name": "r²SCAN", "program": "dft", "known_error": "In our tests on 21 metals, its reflectance near 633 nm missed the measured one by 4 percentage points in the median, but by 19 to 28 in copper, TiN and AuAl₂, and in an earlier test by 38 in VN."}, "notes": ["The spectrum is that of independent particles, without local fields or spin–orbit coupling. The free electrons' damping isn't calculated, but taken as 0.1 eV. The transitions between bands are smeared by 0.1 eV, and their lifetimes, which would smooth peaks and dips, are left out.", "A reflectance is a flat surface's at normal incidence, and the colour is that of its mirror reflection in daylight. They and ε are means over polarisations. The film is free-standing and has that mean ε, and the sunlight is AM1.5G. The sphere is far smaller than the wavelength, and a value for a range is a mean over photon energy.", "The lowest plasmon is taken as the first energy at which ε₁ rises through zero with an ε₂ under 2, or under 5 if that zero is sharp. The strongest peak of energy loss can lie far higher. Over 8 eV ε₁ often grazes zero, so the plasmon can be many eV wide, and another zero could have counted. Its energy hasn't been tested against measurement."], "structure": {"cell": {"a": 4.661, "c": 4.715}, "sites": [["V", "1a", 0, 0, 0], ["V", "4k", 0.2515, 0.5, 0.2508], ["Tc", "1d", 0, 0, 0.5], ["Si", "2g", 0, 0.5, 0.7578]], "relaxed_in": "r²SCAN", "starting_structure": "a guess, made by putting other elements into another crystal's structure, and relaxing or resizing it with learned potentials"}, "values": {"unscreened_plasma_energy_of_free_electrons_eV": 1.86, "polarisation_of_plasmon_and_onset": "none, as they are those of the mean ε", "lowest_plasmon_eV": 20.96, "interband_onset_eV": null, "reflectance_percent": {"450 nm": 59, "550 nm": 60, "633 nm": 59, "650 nm": 59}, "permittivity_at_633_nm": {"ε1": 5.2, "ε2": 33}, "interband_ε2": {"0.5 eV": 87, "0.75 eV": 66, "1 eV": 60, "1.25 eV": 48, "1.5 eV": 38, "2 eV": 33, "3 eV": 25, "5 eV": 9.3}, "colour_CIELAB": {"L*": 82, "a*": -1, "b*": 0, "C*": 1}, "sunlight_absorbed_by_an_opaque_piece_percent": 37, "daylight_through_a_10_nm_film_percent": 13, "width_of_hyperbolic_range_eV": 0.0, "absorption_of_a_small_sphere_in_water_um2_per_um3": {"400 to 700 nm": 8.9, "700 to 1350 nm": 3.2}, "mean_interband_ε2_from_800_to_2500_nm": 58}, "ground_state": {"method": "r²SCAN", "program": "dft", "energy_above_hull_meV_per_atom": 0, "magnetic_order": "none"}, "notes_on_the_results": {"notes": ["With the transitions between bands, the lowest plasmon lies at 20.96 eV, where the mean ε₁ rises through zero and ε₂, with the free electrons' part, is 0.48.", "The mean ε₂ of the transitions between bands is already over 1 at 0.3 eV, the lowest energy that is looked at, so no onset is given. A clear window, in which it stays under 1 just above the plasmon, is looked for only where the plasmon lies under 5 eV.", "The absorption of a small sphere of it in water has no strong, clear peak between 0.5 and 5 eV, but rises to 57 μm² per μm³ by 5 eV. The sphere's plasmon needs ε₁ near −3.5 and a small ε₂.", "From 2.22 eV to 2.74 eV, ε₁ is negative for one polarisation and positive for another, and that is the widest of several such stretches. But to count as hyperbolic it has to be larger in size than ε₂ in both, and no such range is 0.05 eV wide. Within that stretch it comes nearest at 2.53 eV, where ε is −2.8 + 27i across c and 3.7 + 33i along c."]}, "run_times": {"this_property": ["r²SCAN single point with independent-particle optics (8 atoms, 588 k-points, 294-point k-mesh for the optics, 108 bands, k·p interpolation between the k-points): 86 s on 4 vCPUs (Intel Xeon)."]}}